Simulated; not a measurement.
{"formula": "Li3AlN2", "space_group": "Ia-3", "property": "point defect", "of": {"defect": "Mg on Al's site"}, "method": {"name": "r²SCAN supercell at one k-point, searched from several starting structures in PBEsol, corrected for its size, and set against HSE06's band edges", "program": "VASP 6.6.1, with our DFT code for the band edges and the permittivity, and pydefect 0.10.1 for the correction", "known_error": "Twenty-four acceptors' levels were 0.26 eV from measured ones on average, and mostly too deep, and localised holes were up to 0.8 eV too deep; formation energies were 0.5 eV off for Schottky and Frenkel pairs, nearly all in halides, and a like calculation of neutral oxygen vacancies was 0.8 eV off."}, "notes": ["Charges from +1 to −1 were calculated, in a supercell of 96 atoms whose images lie 9.4 Å apart. There, at one mean-value k-point, away from Γ, VASP relaxed eight defect structures with PBEsol, and then, with r²SCAN, the best at each charge that the defect held. A relaxation stops, often at its first step in the second functional, once it is predicted to gain under 4 meV more in the first or 8 meV in the second, and that gain is counted. One that runs out of steps may have up to 50 meV left. The size correction (after Kumagai and Oba) uses a static permittivity of 9.0.", "Aligned by the mean electrostatic potential, HSE06's valence-band top lies 0.64 eV below r²SCAN's, and its conduction-band bottom 0.07 eV below r²SCAN's, whose gap is 3.57 eV with the supercell's settings. Unless it is said below, a deep level stays put while those edges move, so its depth changes by that edge's shift.", "The remaining notes are on the crystal's structure and ground state.", "The gap in r²SCAN is typically 20 to 30% too narrow, by our tests."], "caution": "Some of these results are doubtful; see the notes after them.", "structure": {"cell": {"a": 9.425}, "sites": [["Li", "48e", 0.1112, 0.1515, 0.3757], ["Al", "16c", 0.1154, 0.1154, 0.1154], ["N", "8a", 0, 0, 0], ["N", "24d", 0.217, 0, 0.25]], "relaxed_in": "r²SCAN", "starting_structure": "a measured one from the Crystallography Open Database"}, "values": {"host_band_gap_eV": 4.15, "stable_charges": [0, -1], "further_charges_may_be_stable": true, "transition_levels": [{"charges": "0/-1", "above_valence_band_eV": 0.97, "below_conduction_band_eV": 3.18}], "formation_energy_with_fermi_level_at_valence_band_top_eV": {"0": 1.41, "-1": 2.38}, "formation_energy_with_fermi_level_in_mid_gap_eV": 0.31, "growth_for_these_energies": {"favours_the_defect": "most", "chemical_potentials_from_elements_at_0_K_eV": {"Mg": -1.05, "Al": -3.16}, "in_equilibrium_with": ["N₂ gas at 1000 K and 1 bar", "solid Li₃N from the Materials Project", "solid LiMgN from the Materials Project"]}, "unpaired_electrons": {"0": 1, "-1": 0}}, "ground_state": {"method": "r²SCAN", "program": "our DFT code", "energy_above_hull_meV_per_atom": 0, "magnetic_order": "none"}, "notes_on_the_results": {"notes": ["At the level (0/−1) the hole is localised on a single N (one with 1 Al, 6 Li and 1 Mg neighbours), though it is at the point of spreading. Its energy is taken from the orbital that it empties, in the distorted cell with that orbital filled, since r²SCAN would spread it out, and moves with the valence-band top from r²SCAN to HSE06. In our tests holes that spread this far over their neighbours came out 0.2 to 0.3 eV too deep in a cell of the usual size. It isn't known whether the defect can turn positive, since no starting structure put a second hole into the first one's distortion.", "At a charge of −1, it has 4 N at 2.00 to 2.06 Å, where Al had 4 N at 1.88 to 1.93 Å. At a charge of 0 the defect has the localised hole. 44% of its orbital is on one N, with 24% in all on three more N nearby. The first N's bond to Al, of 1.88 Å, lengthens by 0.04 Å, its 6 bonds to Li, of 1.96 to 2.14 Å, lengthen by between 0.03 and 0.07 Å, and its bond to Mg, of 2.06 Å, lengthens by 0.05 Å.", "The following capture's numbers are only for information, and aren't settled, since the carrier is loosely trapped, and in GaN such a one's emission came out 0.8 eV too low. At a charge of 0 the defect can capture an electron from the conduction-band bottom, which frees 3.18 eV. The atoms then move, by 0.7 amu^½ Å in mass-weighted distance, and give 0.46 eV to phonons, so the emission peaks at 2.72 eV. Of that relaxation, 0.23 eV is the correction for the cell's size, mostly for the ions' polarisation beyond it. The motion and its forces are only those within the cell. By the forces that set off that motion, the phonons' mean energy is 80 meV, and so the Huang–Rhys factor is 5.8. That makes the band 0.45 eV wide at half its height in the cold, and 0.47 eV at 300 K. The two states' parabolas cross 4.0 eV up, which is the classical barrier to capture without light. Any error in HSE06's gap passes into these energies.", "N₂ is taken as no richer than at 1000 K and 1 bar, and all else is at 0 K. With the Fermi level less than 1.77 eV below the conduction-band bottom its energy is below zero, so it would form until it had pushed the Fermi level back.", "Only the nearest neighbours are listed, so longer bonds may be left out. HSE06 often makes so wide a gap too narrow, by a few tenths of an eV or, in the widest, by over 2 eV, so levels may lie further from one edge or both than is given, and one just inside the true gap may be missed. The edges' error also passes into the formation energies of charged states, and of those with a shallow or localised carrier."]}, "run_times": {"this_property": ["Our DFT code, r²SCAN single point (48 atoms, 3×3×3 k-mesh): 11 s on 4 vCPUs (Intel Xeon Platinum 8488C).", "Our DFT code, HSE06 single point with band energies (48 atoms, 3×3×3 k-mesh, bands at 2 k-points): 88 s on 16 vCPUs (Intel Xeon).", "Our DFT code, r²SCAN single point with band energies (48 atoms, 4×4×4 k-mesh, bands at 4 k-points): 7 s on 16 vCPUs (Intel Xeon).", "Our DFT code, r²SCAN DFPT Γ-point phonons, permittivity and Born charges with their ground state (48 atoms, 3×3×3 k-mesh, further k-points of its own for the field's response): 2.5 min on 4 vCPUs (Intel Xeon 6975P-C).", "pydefect, finite-size charge corrections, 13 runs: 2 to 4 s each on 4 vCPUs (AMD EPYC), summing to 30 s.", "Its runs, timed or not, include those on the perfect crystal, and any on an element, but not those behind its hull of competing phases."]}}